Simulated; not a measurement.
{"formula": "Li4Co3Sn3Sb2O16", "space_group": "Cm", "property": "Bader charges", "method": {"name": "r²SCAN+U (U = 2.3 eV on Co), with Bader's analysis of the density", "program": "our DFT code", "known_error": "In our tests on over 100 crystals, our DFT code's and VASP's mean charges of an element differed by 0.01 e in the median, and by about 0.3 e at most, in perchlorates, where our DFT code's match a calculation with all the electrons."}, "notes": ["A Bader charge is not an oxidation state: in a salt it's usually smaller, and in an alloy it also counts how the atoms share the space.", "Our own script averages the atoms' charges, and gives any maximum of the density on a bond between two like atoms of a non-metal or metalloid to those atoms.", "The values leave out spin–orbit coupling.", "The remaining notes are on the crystal's structure and ground state.", "In our tests on oxides, the gap in r²SCAN with a U missed measured ones by 0.5 eV on average, and was about as often too wide as too narrow.", "r²SCAN+U can choose the wrong magnetic order, or give one to a crystal that really has none."], "structure": {"cell": {"a": 10.64, "b": 6.082, "c": 9.657, "beta": 90.89}, "sites": [["Li", "2a", 0, 0, 0], ["Li", "2a", 0.0852, 0, 0.542], ["Li", "2a", 0.3378, 0, 0.6007], ["Li", "2a", 0.6632, 0, 0.0857], ["Co", "2a", 0.1619, 0, 0.2764], ["Co", "4b", 0.0747, 0.2593, 0.7868], ["Sn", "2a", 0.8222, 0, 0.7794], ["Sn", "4b", 0.4058, 0.2483, 0.2884], ["Sb", "2a", 0.3194, 0, 0.0043], ["Sb", "2a", 0.6517, 0, 0.5126], ["O", "2a", 0.1584, 0, 0.9083], ["O", "2a", 0.3277, 0, 0.3968], ["O", "2a", 0.4725, 0, 0.1532], ["O", "2a", 0.512, 0, 0.6424], ["O", "2a", 0.6654, 0, 0.8885], ["O", "2a", 0.8119, 0, 0.3919], ["O", "2a", 0.9877, 0, 0.1889], ["O", "2a", 0.9894, 0, 0.6944], ["O", "4b", 0.0753, 0.2511, 0.4009], ["O", "4b", 0.2342, 0.276, 0.6368], ["O", "4b", 0.2558, 0.2224, 0.1485], ["O", "4b", 0.4036, 0.2455, 0.9065]], "relaxed_in": "r²SCAN+U (U = 2.3 eV on Co)", "starting_structure": "a calculated one from the Alexandria database"}, "values": {"mean_charges_e": {"Li": 0.9, "Co": 1.38, "Sn": 2.53, "Sb": 3.0, "O": -1.33}, "mean_basin_volumes_Å3": {"Li": 3.2, "Co": 9.2, "Sn": 10.0, "Sb": 9.5, "O": 13.9}}, "ground_state": {"method": "r²SCAN+U", "program": "our DFT code", "energy_above_hull_meV_per_atom": 31, "magnetic_order": "antiferromagnetic"}, "run_times": {"this_property": ["Our DFT code, r²SCAN+U single point with Bader charges (56 atoms, 60 k-points, spin-polarised): 12 min on 16 vCPUs (Intel Xeon)."]}}